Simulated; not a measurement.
{"formula": "BiZn2VO6", "space_group": "P-1", "property": "point defect", "of": {"defect": "O vacancy", "site": ["O", "2i", 0.4448, 0.6222, 0.1944]}, "method": {"name": "HSE06 supercell at one k-point, with the atoms held where r²SCAN left them after a search in PBEsol, and corrected for its size", "program": "VASP 6.6.1, with our DFT code for the band gap and the permittivities, and pydefect 0.10.1 for the correction", "known_error": "Seven anion vacancies' levels were 0.5 eV from measured ones on average."}, "notes": ["In such a compound of Bi and V, HSE06's gap may be too wide as well as too narrow, and the levels' depths err with it."], "caution": "Some of these results are doubtful; see the notes after them.", "structure": {"cell": {"a": 5.725, "b": 6.863, "c": 6.897, "alpha": 80.32, "beta": 79.11, "gamma": 80.56}, "sites": [["Bi", "2i", 0.2157, 0.2963, 0.2147], ["Zn", "2i", 0.2762, 0.9082, 0.5885], ["Zn", "2i", 0.2792, 0.3876, 0.6719], ["V", "2i", 0.2284, 0.8052, 0.1148], ["O", "2i", 0.009, 0.3131, 0.8941], ["O", "2i", 0.135, 0.6605, 0.6209], ["O", "2i", 0.1393, 0.9848, 0.279], ["O", "2i", 0.3373, 0.9058, 0.8823], ["O", "2i", 0.3581, 0.1904, 0.494], ["O", "2i", 0.4448, 0.6222, 0.1944]], "relaxed_in": "r²SCAN", "starting_structure": "a calculated one from the Materials Project"}, "values": {"host_band_gap_eV": 4.05, "stable_charges": null, "transition_levels": [{"charges": "+2/+1", "above_valence_band_eV": 2.5, "below_conduction_band_eV": 1.55}, {"charges": "+1/-1", "above_valence_band_eV": null, "below_conduction_band_eV": null}]}, "ground_state": {"method": "r²SCAN", "program": "our DFT code", "energy_above_hull_meV_per_atom": 3, "magnetic_order": "none"}, "notes_on_the_results": {"notes": ["Charges from +2 to −2 were calculated, in a supercell of 80 atoms whose images lie 10.5 Å apart. There, at one mean-value k-point, away from Γ, VASP relaxed 17 defect structures with PBEsol, and then, with r²SCAN, the best at each charge that the defect held. A relaxation stops, often at its first step in the second functional, once it is predicted to gain under 4 meV more in the first or 8 meV in the second, and that gain is counted. One that runs out of steps may have up to 50 meV left. The size correction (after Kumagai and Oba) uses a static permittivity of 12.7 to 18.4 by axis. Of three sites it is on the one that is lowest at a charge of +2, by 0.80 and 1.64 eV in PBEsol. Its other charges were started only there, and on another site its levels may differ. Of the six sites that O has, only three were calculated.", "VASP then ran HSE06 on four of the defect's structures and on the perfect cell, with the atoms held. Those are the states that were stable in r²SCAN or might become so, and the hybrid hasn't tested any other charge. The valence-band top is the perfect cell's highest level, moved by r²SCAN's step from its k-point to the true top, and the gap of 4.0 eV is HSE06's by our DFT code. These values leave out spin–orbit coupling, which narrows the ground state's gap by 0.03 eV.", "The study in r²SCAN has these doubts. At a charge of −1, but for the move of the conduction-band bottom to HSE06's, electrons are bound hardly more deeply than in the perfect crystal, if at all, and may lie on the host. So that charge isn't counted. The closed shell at a charge of 0 came out unstable beside a stable open one, from whose structure it wasn't started. So a lower form or spin of it may have been missed, and its energy and levels aren't settled. A separate search, for the crystal's neutral vacancies, which our DFT code relaxed from a learned potential's guesses, found this defect lower, with a formation energy at the valence-band top of 1.82 eV at a charge of 0, though perhaps on another site. So a stable charge or a level may be missing or wrong here. Whether a charge more negative than 0 is stable isn't known, since that turns on an energy that this method can't give. The hybrid ran only on its structures, so a level beside a charge of 0 and −1 isn't settled here either.", "As the Fermi level rises through the gap, the defect's charge seems to go from +2 to +1, then −1. (+2/+1) lies 2.50 eV above the valence-band top and 1.55 eV below the conduction-band bottom. (+1/−1) isn't settled, and came out 3.57 eV above the valence-band top and 0.48 eV below the conduction-band bottom. It takes more than one electron at once (negative U), and there the charge 0 lies 0.43 eV higher.", "Counting from the valence-band top, the study from r²SCAN's energies, in the same gap, has (+2/+1) at 2.70 eV; (+1/−1) at 3.35 eV. Not all of that study's levels are settled.", "At a charge of +2, one O atom nearby moves 2.6 Å, into the empty site (so that the vacancy is then on that atom's site), and then has 1 V at 1.69 Å and 1 Zn at 1.99 Å. At a charge of +1, with one unpaired electron and 87% of the atoms' spin on one V, one O atom nearby moves 2.7 Å, into the empty site (so that the vacancy is then on that atom's site), and then has 1 V at 1.71 Å and 1 Zn at 1.96 Å. At a charge of −1, with one unpaired electron and 88% of the atoms' spin on one V, its nearest V (at first 1.71 Å away) moves about 0.1 Å inwards, and its nearest Zn (at first 1.96 Å away) moves about 0.55 Å inwards.", "At a charge of +2, HSE06 leaves a force of 1.0 eV/Å, net of any in the perfect cell, on an atom, so that state might gain up to some tenths of an eV by relaxing.", "At a charge of +2 and +1 the vacancy has moved from the site that is named to a neighbouring one, which may be of another kind. Only the nearest neighbours are listed, so longer bonds may be left out.", "The remaining notes are on the crystal's structure and ground state.", "Without spin–orbit coupling, a wide gap in r²SCAN of an oxide of Bi is typically within about 10% of the measured edge of absorption."]}, "run_times": {"this_property": ["Our DFT code, r²SCAN single point (20 atoms, 36 k-points): 10 s on 4 vCPUs (Intel Xeon Platinum 8488C).", "Our DFT code, HSE06 single point with band energies (20 atoms, 30 k-points, bands at 5 k-points): 3.4 min on 16 vCPUs (Intel Xeon).", "Our DFT code, r²SCAN single point with band energies (20 atoms, 80 k-points, bands at 4 k-points): 7 s on 16 vCPUs (Intel Xeon).", "Our DFT code, r²SCAN DFPT Γ-point phonons, permittivity and Born charges with their ground state (20 atoms, 36 k-points, further k-points of its own for the field's response): 37 s on 16 vCPUs (AMD EPYC).", "pydefect, finite-size charge corrections, 20 runs: 1 to 2 s each on 4 vCPUs, summing to 36 s.", "Its runs, timed or not, include those on the perfect crystal, and the semilocal search for the defect's structures."]}}